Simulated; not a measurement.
{"step": "C2* → 2 C*", "face": "D0₂₃-ZrAl₃(110)", "about": "Part of a network of reactions for the thermal atomic layer deposition of ZrAl3 on itself. The slab was cut from the crystal at rev-vdW-DF2's lattice (a = 4.007, c = 17.296 Å), and is 8.6 Å thick, with its lowest 57% of atoms held and Al outermost. In rev-vdW-DF2 it had the lowest surface energy of 26 endings of 5 low-index faces that aren't polar, each in its smallest cell, at chemical potentials midway between those of the film's equilibria with its two neighbouring solids. In rev-vdW-DF2's tests of this slab with Cl, CO and an adatom, a finer k-mesh than the energies' moved an energy of adsorption by up to 0.03 eV (1.9%), a wider cell (where the site was the same) by 0.01 eV (0.7%), and more held layers by 0.05 eV (3.6%), where the percentages are of those energies' mean size. The film is taken to be this form of the crystal, though it may grow in another, or be amorphous.", "method": "Plane-wave PAW DFT in our DFT code. rev-vdW-DF2 made the structures and vibrations, from starts that learned potentials proposed, and r²SCAN+rVV10, optB88-vdW and RPBE are single points on those structures. optB88-vdW is close kin to rev-vdW-DF2, so their agreement shows little, and RPBE has no dispersion, so it binds large fragments too weakly. A star marks what is adsorbed. Each fragment is alone in its cell on a clean face, where a film that grows is crowded and rough. Energies are electronic, with no zero-point energy unless they say so. The slab is Al66Zr18, with its lowest 48 atoms held, in a cell of 1.47 nm² by 22.5 Å, with a dipole correction. Its k-mesh is 2×2 shifted for structures and 3×3 shifted for energies, which are extrapolated from a Gaussian smearing of 0.2 eV. Each energy had a search for lower electronic states. rev-vdW-DF2's also tested for a magnet, and the other methods have spin only where it found one. Wavenumbers are with the slab held still, so by the reduced mass the stretch of a bond to one of its atoms is too low, by up to about half where that atom is much the lighter. Reactants and products are each at their lowest found, and apart, from runs that aren't among those timed here. Atoms count as bonded within 1.22 times the sum of their covalent radii plus 0.1 Å, and hollows of different stacking aren't told apart.", "search": "The learned potential PET-MAD began 18 scans and 40 guesses with the bonds half made, and refined the lowest, which it also tried at 24 other places. Another learned potential climbed from 32 copies of the lowest tops. DFT tried 2 of the lowest paths, and a lower one may exist. Moves between sites and conformers are taken to be faster than the step. One calculator jumped between all these structures, which is the likely cause of any warning on its trajectory's energy.", "known_errors": ["Against 15 barriers of small molecules on Ru, Rh, Ir and NiAl, derived from measurements (three are those of functionals that match molecular beams, one of them RPBE), the mean absolute error was 0.41 eV (46% of the mean size) in rev-vdW-DF2, 0.50 (55%) in r²SCAN+rVV10, 0.35 (39%) in optB88-vdW and 0.16 (18%) in RPBE. On average rev-vdW-DF2 put the 7 from the gas 0.56 eV (77%) too low, the 5 splittings on the surface 0.29 eV (31%) too low and the 3 recombinations 0.28 eV (22%) too high. In rev-vdW-DF2, 29 differences between them of over 0.2 eV (0.87 on average) were 58% off, and 86% had the right sign. So rev-vdW-DF2 missed our pass mark (0.2 eV and 25%, with differences under 50% off and 85% right in sign). RPBE met it. Trends between faces are barely tested. No measured case had a halogen, a precursor or a large ligand, or was on Mo or a silicide.", "No measured case had B, Si, P, a bare cluster or a C–C scission, and the error in an energy of formation grows with each atom.", "A random 162 steps were searched again on PET-MAD alone, about three times as hard and from another seed. In rev-vdW-DF2 its top was over 0.1 eV lower (about 14% of a typical barrier) in 24, and that much higher in 11. Only 10 of the lower ones were converged saddles that lead to the products, and those were at most 0.5 eV lower.", "As a test of the program alone, VASP made r²SCAN+rVV10 single points on the same structures for 1099 steps of smaller fragments without spin. Its barriers differed from our DFT code's by a mean 0.004 eV (0.6% of their mean size), and by at most 0.03."], "outcome": "The top is a saddle that was converged on DFT's forces, with a negative curvature along its mode. DFT relaxations from its two sides gave the structures before and after it. Those could stop at 0.05 eV/Å, so either may be a shelf and no true minimum.", "top_above_the_reactants_eV": {"rev-vdW-DF2": 1.58, "r²SCAN+rVV10": 1.71, "optB88-vdW": 1.54, "RPBE": 1.7, "range": "0.17 eV, 10% of their mean size (0.17 eV without RPBE)"}, "reaction_energy_eV": {"rev-vdW-DF2": 0.29, "r²SCAN+rVV10": 0.22, "optB88-vdW": 0.17, "RPBE": 0.49, "range": "0.32 eV, 109% of their mean size (0.12 eV without RPBE)", "signs": "agree"}, "rates": {"about": "By transition-state theory, at kT/h over the highest in free energy of the top and the two sides, with no tunnelling, diffusion or count of equivalent paths. Where two fragments meet, a constant is per site, and is to be multiplied by both coverages. The adsorbate's atoms vibrate harmonically on a rigid slab, with imaginary modes and those under 50 cm⁻¹ raised to that, which understates the entropy of what is loosely bound.", "°C": [200, 300, 400], "forward": {"rev-vdW-DF2_zero_point_change_to_the_top_eV": -0.06, "rev-vdW-DF2_prefactor_over_the_top_at_300_°C_per_s": "5.4e+12", "log10_rate_constant_per_s": {"rev-vdW-DF2": [-3.4, -0.6, 1.4], "r²SCAN+rVV10": [-4.9, -1.8, 0.4], "optB88-vdW": [-3.0, -0.2, 1.7], "RPBE": [-4.8, -1.7, 0.5], "range": [1.9, 1.6, 1.3], "range_without_RPBE": [1.9, 1.6, 1.3]}}, "backward": {"rev-vdW-DF2_zero_point_change_to_the_top_eV": -0.05, "rev-vdW-DF2_prefactor_over_the_top_at_300_°C_per_s": "6.3e+12", "log10_rate_constant_per_s": {"rev-vdW-DF2": [-0.5, 1.9, 3.5], "r²SCAN+rVV10": [-2.6, 0.1, 2.0], "optB88-vdW": [-1.3, 1.2, 2.9], "RPBE": [0.4, 2.6, 4.1], "range": [3.0, 2.5, 2.1], "range_without_RPBE": [2.1, 1.8, 1.5]}}}, "in_rev-vdW-DF2": {"apart": {"C2*": "C to 1 Al and 1 Zr; C to 2 Al and 1 Zr", "C*": "C to 2 Al and 2 Zr"}, "along_the_path": {"before": {"eV_against_the_top_on_the_structures_mesh": -1.09, "parting_C1–C2_Å": 1.44, "bonded": "C to 3 Al and 1 Zr (×2)"}, "top": {"eV_against_the_top_on_the_structures_mesh": 0.0, "parting_C1–C2_Å": 2.37, "bonded": "C to 3 Al and 1 Zr (×2)"}, "after": {"eV_against_the_top_on_the_structures_mesh": -0.31, "parting_C1–C2_Å": 3.01, "bonded": "C to 3 Al and 1 Zr (×2)"}}, "at_the_top": {"bonds_to_the_slab_Å": {"C1–Al(s)": [2.02, 2.03, 2.04], "C1–Zr(s)": [2.29], "C2–Al(s)": [2.02, 2.03, 2.04], "C2–Zr(s)": [2.29]}, "bader_charge_e": -4.36, "bader_charges_e": {"C1": -2.18, "C2": -2.18}, "work_function_eV": {"clean": 4.21, "with_it": 4.23}, "d_band_centre_of_the_bonded_atoms_when_clean_eV": 1.24, "largest_move_of_a_slab_atom_Å": 0.5, "wavenumbers_cm-1": "372i 347 381 437 516 536", "structure_Å": "C1 0.00 0.00 0.06; C2 -1.66 -1.69 0.06; Zr(s) 1.06 1.29 -1.50; Al(s) -0.82 -0.86 -1.60; Al(s) -1.26 1.59 0.21; Al(s) 1.62 -1.20 -0.06; Zr(s) -2.93 -2.77 -1.50; Al(s) -3.28 -0.46 0.21; Al(s) -0.43 -3.29 -0.06"}}, "run_times": ["a search for a fragment's poses with the learned potential PET-MAD (86 atoms): 270 s on 16 vCPUs (Intel Xeon).", "a search for a step's saddles with the learned potential PET-MAD (86 atoms): 990 s on 16 vCPUs (AMD EPYC).", "rev-vdW-DF2 search for a saddle and its ends in our DFT code, with the learned potential PET-MAD choosing the steps (86 atoms): 509 s on 16 vCPUs (Intel Xeon).", "rev-vdW-DF2 relaxation of a slab in our DFT code (84 atoms): 34 s on 16 vCPUs (Intel Xeon).", "rev-vdW-DF2 single point on a slab in our DFT code, with a search for lower electronic states, 3 runs (84 to 86 atoms): 20 to 526 s each on 16 vCPUs (AMD EPYC, Intel Xeon).", "r²SCAN+rVV10 single point on a slab in our DFT code, with a search for lower electronic states, 2 runs (84 to 86 atoms): 74 to 196 s each on 16 vCPUs (AMD EPYC, Intel Xeon).", "optB88-vdW single point on a slab in our DFT code, with a search for lower electronic states, 2 runs (84 to 86 atoms): 46 to 95 s each on 16 vCPUs (AMD EPYC, Intel Xeon).", "RPBE single point on a slab in our DFT code, with a search for lower electronic states, 2 runs (84 to 86 atoms): 25 to 60 s each on 16 vCPUs (AMD EPYC, Intel Xeon).", "searches for saddles and their ends with a learned potential, and not DFT (86 atoms): 21 s on one shared H100.", "rev-vdW-DF2 force constants of an adsorbate by finite differences in our DFT code (86 atoms): 266 s on 16 vCPUs (Intel Xeon)."]}